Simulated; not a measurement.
{"formula": "Li2PtH6", "space_group": "Fm-3m", "property": "point defect", "of": {"defect": "Pt vacancy"}, "method": {"name": "HSE06 supercell at one k-point, with the atoms held where r²SCAN left them after a search in PBEsol, and corrected for its size", "program": "VASP 6.6.1, with our DFT code for the band gap and the permittivities, and pydefect 0.10.1 for the correction"}, "notes": ["Only the nearest neighbours are listed, so longer bonds may be left out.", "In such a compound of Pt, HSE06's gap may be too wide as well as too narrow, and the levels' depths err with it.", "The remaining notes are on the crystal's structure and ground state.", "The gap in r²SCAN is typically 20 to 30% too narrow, by our tests."], "caution": "Some of these results are doubtful; see the notes after them.", "structure": {"cell": {"a": 6.692}, "sites": [["Li", "8c", 0.25, 0.25, 0.25], ["Pt", "4a", 0, 0, 0], ["H", "24e", 0.2436, 0, 0]], "relaxed_in": "r²SCAN", "starting_structure": "a calculated one from the Materials Project"}, "values": {"host_band_gap_eV": 3.9, "stable_charges": [2, 0], "transition_levels": [{"charges": "+2/0", "above_valence_band_eV": 3.55, "below_conduction_band_eV": 0.35}]}, "ground_state": {"method": "r²SCAN", "program": "our DFT code", "energy_above_hull_meV_per_atom": 0, "magnetic_order": "none"}, "notes_on_the_results": {"notes": ["Charges from +2 to −4 were calculated, in a supercell of 72 atoms whose images lie 9.5 Å apart. There, at one mean-value k-point, away from Γ, VASP relaxed 39 defect structures with PBEsol, and then, with r²SCAN, the best at each charge that the defect held. A relaxation stops, often at its first step in the second functional, once it is predicted to gain under 4 meV more in the first or 8 meV in the second, and that gain is counted. One that runs out of steps may have up to 50 meV left. The size correction (after Kumagai and Oba) uses a static permittivity of 12.3.", "VASP then ran HSE06 on three of the defect's structures and on the perfect cell, with the atoms held. Those are the states that were stable in r²SCAN or might become so, and the hybrid hasn't tested any other charge. The valence-band top is the perfect cell's highest level, moved by r²SCAN's step from its k-point to the true top, and the gap of 3.9 eV is HSE06's by our DFT code. These values leave out spin–orbit coupling, which narrows the ground state's gap by 0.06 eV.", "As the Fermi level rises through the gap, the defect's charge goes from +2 to 0. (+2/0) lies 3.55 eV above the valence-band top and 0.35 eV below the conduction-band bottom. It takes more than one electron at once (negative U), and there the charge +1 lies 0.21 eV higher by a hydrogen-like estimate. No negative state was found to be stable in the gap.", "Counting from the valence-band top, the study from r²SCAN's energies, in the same gap, has (+2/0) at 3.52 eV.", "At a charge of 0, one H atom nearby moves 1.7 Å, into the empty site, and then has 1 H at 0.80 Å, while 3 other H atoms move 0.9 to 1.3 Å, and 4 atoms have between them formed 2 H–H bonds of 0.80 Å. At a charge of +2, one H atom nearby moves 2.3 Å, into the empty site, and then has 1 H at 0.76 Å, while 3 other H atoms move 1.3 to 2.0 Å, and 6 atoms have between them formed 3 H–H bonds of 0.76 Å.", "At a charge of −2 and −4 at least one starting structure didn't settle, or rearranged the whole cell, and is left out. At a charge of −2 or above, the vacancy's holes can bond the anions around it in many ways. So further starting structures brought those anions together, or moved one towards the empty site. The most promising new structures, if any, were also relaxed in r²SCAN, and count where it finds them clearly lower. A still lower one isn't ruled out."], "on_the_method": {"known_error": "This sort of defect wasn't checked systematically, but donors' levels deeper than 0.1 eV were 0.3 eV from measured ones on average, and anion vacancies' 0.5 eV."}}, "run_times": {"this_property": ["Our DFT code, HSE06 single point with band energies (9 atoms, 4×4×4 k-mesh, bands at 2 k-points): 4 s on 16 vCPUs (Intel Xeon).", "Our DFT code, r²SCAN single point with band energies (9 atoms, 6×6×6 k-mesh, bands at 4 k-points): 3 s on 4 vCPUs (AMD EPYC).", "Our DFT code, r²SCAN DFPT Γ-point phonons, permittivity and Born charges with their ground state (9 atoms, 5×5×5 k-mesh, 6×6×6 k-mesh for the field's response in a reduced basis, 10×10×10 k-mesh for the sum of the electric susceptibility): 71 s on 4 vCPUs (Intel Xeon).", "pydefect, finite-size charge corrections, 39 runs: 1 to 3 s each on 4 vCPUs (AMD EPYC), summing to 85 s.", "Its runs, timed or not, include those on the perfect crystal, and the semilocal search for the defect's structures."]}}